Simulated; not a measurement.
{"formula": "RbLuFeS3", "space_group": "P2_1/m", "property": "band gap", "method": {"name": "HSE06, without phonons or spin–orbit coupling", "program": "dft", "known_error": "In our tests on 44 magnetic insulators of 3d metals, HSE06 missed the measured gap, mostly an edge of absorption, by 0.7 eV on average, and was usually too wide."}, "notes": ["Whether the gap is direct is judged in the zone of the magnetic cell, which is 4 times as large as the crystal's primitive cell and folds its bands.", "HSE06 can open a false gap in a magnetic chalcogenide, pnictide or intermetallic compound of V, Cr, Fe, Co or Ni that is really a metal, or make a real gap far too wide: in one of our tests three times the measured one.", "The remaining notes are on the crystal's structure and ground state.", "r²SCAN's large moments can open a gap in a chalcogenide or pnictide of Fe, Co or Ni that is really a metal, as FeSe is, though a real gap may also be over twice as wide.", "r²SCAN+rVV10 can choose the wrong magnetic order, or give one to a crystal that really has none.", "r²SCAN puts the magnetic metals Cr, Fe and Co too low in energy beside many of their compounds, so this crystal's energy above the hull may be too high."], "caution": "Some of these results are doubtful; see the notes after them.", "structure": {"cell": {"a": 8.944, "b": 3.865, "c": 9.292, "beta": 109.95}, "sites": [["Rb", "2e", 0.2091, 0.25, 0.2358], ["Lu", "2e", 0.6651, 0.25, 0.1425], ["Fe", "2e", 0.0739, 0.25, 0.5937], ["S", "2e", 0.123, 0.25, 0.8517], ["S", "2e", 0.5323, 0.25, 0.8428], ["S", "2e", 0.8027, 0.25, 0.4602]], "relaxed_in": "r²SCAN+rVV10", "starting_structure": "a calculated one from the Open Quantum Materials Database"}, "values": {"band_gap_eV": 1.91, "gap_type": "direct", "least_direct_gap_eV": 1.91}, "ground_state": {"method": "r²SCAN+rVV10", "program": "dft", "energy_above_hull_meV_per_atom": 19, "band_gap_eV": 0.22, "magnetic_order": "antiferromagnetic"}, "notes_on_the_results": {"notes": ["HSE06's state is the lower of two that were found with the d or f orbitals filled differently, by 19 meV per atom.", "The remaining notes are on the crystal's structure and ground state.", "In its magnetic order, a distortion strains the crystal by up to 0.6% and shifts atoms by up to 0.08 Å, which is averaged out in the structure that is given."]}, "run_times": {"this_property": ["HSE06 single point with band energies, 2 runs (48 atoms, 6 k-points, bands at 3 k-points, spin-polarised): 3.7 to 4.8 min each on 32 vCPUs (Intel Xeon).", "PBEsol+U single point, 2 runs (48 atoms, 4 k-points, spin-polarised): 19 to 22 s each on 16 vCPUs (Intel Xeon).", "PBEsol+U search for the lowest filling of the orbitals (48 atoms, 4 k-points, spin-polarised, light settings): 6.4 min on 16 vCPUs (Intel Xeon).", "Together these used 6.4 vCPU-hours."]}}